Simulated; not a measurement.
{"formula": "TbPdGe2", "space_group": "Immm", "property": "optical response and colour of a metal", "method": {"name": "r²SCAN", "program": "our DFT code", "known_error": "In our tests on 21 metals, its reflectance near 633 nm missed the measured one by 4 percentage points in the median, but by 19 to 28 in copper, TiN and AuAl₂, and in an earlier test by 38 in VN."}, "notes": ["The spectrum is that of independent particles, without local fields or spin–orbit coupling. The free electrons' damping isn't calculated, but taken as 0.1 eV. The transitions between bands are smeared by 0.1 eV, and their lifetimes, which would smooth peaks and dips, are left out.", "A reflectance is a flat surface's at normal incidence, and the colour is that of its mirror reflection in daylight. They and ε are means over polarisations. The film is free-standing and has that mean ε, and the sunlight is AM1.5G. The sphere is far smaller than the wavelength, and a value for a range is a mean over photon energy.", "The 4f electrons of Tb are held in the core, so every transition from or to them is missing.", "The lowest plasmon is taken as the first energy at which ε₁ rises through zero with an ε₂ under 2, or under 5 if that zero is sharp. The strongest peak of energy loss can lie far higher. Over 8 eV ε₁ often grazes zero, so the plasmon can be many eV wide, and another zero could have counted. Its energy hasn't been tested against measurement.", "The remaining notes are on the crystal's structure and ground state.", "Tb is calculated as trivalent, with its 4f electrons held in the core, so their moment and levels are left out. Its PAW file is pslibrary's, regenerated with an added f projector that was set by agreement with VASP."], "caution": "The crystal's structure or ground state is in some doubt; see the notes after the results.", "structure": {"cell": {"a": 4.31, "b": 8.721, "c": 16.424}, "sites": [["Tb", "4g", 0, 0.2422, 0], ["Tb", "4i", 0, 0, 0.2012], ["Pd", "8l", 0, 0.2488, 0.352], ["Ge", "4i", 0, 0, 0.4263], ["Ge", "4j", 0.5, 0, 0.0737], ["Ge", "8l", 0, 0.3501, 0.1985]], "relaxed_in": "r²SCAN", "starting_structure": "a calculated one from the Materials Project"}, "values": {"unscreened_plasma_energy_of_free_electrons_eV": 3.76, "least_unscreened_plasma_energy_over_polarisations_eV": 2.69, "polarisation_of_plasmon_and_onset": "along a", "lowest_plasmon_eV": 15.67, "interband_onset_eV": null, "reflectance_percent": {"450 nm": 49, "550 nm": 51, "633 nm": 53, "650 nm": 53}, "permittivity_at_633_nm": {"ε1": 1.3, "ε2": 20}, "interband_ε2": {"0.5 eV": 47, "0.75 eV": 31, "1 eV": 21, "1.25 eV": 25, "1.5 eV": 24, "2 eV": 20, "3 eV": 14, "5 eV": 9.3}, "colour_CIELAB": {"L*": 77, "a*": 2, "b*": 2, "C*": 3}, "sunlight_absorbed_by_an_opaque_piece_percent": 45, "daylight_through_a_10_nm_film_percent": 25, "width_of_hyperbolic_range_eV": 0.0, "absorption_of_a_small_sphere_in_water_um2_per_um3": {"400 to 700 nm": 15, "700 to 1350 nm": 5.7}, "mean_interband_ε2_from_800_to_2500_nm": 28}, "ground_state": {"method": "r²SCAN", "program": "our DFT code", "energy_above_hull_meV_per_atom": 3, "magnetic_order_without_4f_moments": "none"}, "notes_on_the_results": {"notes": ["The free electrons' plasma energy is 3.76 eV (4.4 along a, 2.7 along b and 4.0 along c). The plasmon is given for light polarised along a, where the crystal conducts best. That polarisation's ε₁ first rises through zero at 1.31 eV, but with an ε₂ of 14 that is too damped to count as a plasmon. The lowest zero that is sharp, or has little loss, is the plasmon at 15.67 eV.", "For light polarised along a, the ε₂ of the transitions between bands is already over 1 at 0.3 eV, the lowest energy that is looked at, so no onset is given. A clear window, in which it stays under 1 just above the plasmon, is looked for only where the plasmon lies under 5 eV.", "At 633 nm, by axis, ε is 7.5 + 15i along a, 1.5 + 24i along b and −5.0 + 22i along c. Depending on the polarisation, it reflects 44% along a, 55% along b and 60% along c, a contrast of 16 points.", "The absorption of a small sphere of it in water has no strong, clear peak between 0.5 and 5 eV, but rises to 53 μm² per μm³ by 5 eV. The sphere's plasmon needs ε₁ near −3.5 and a small ε₂.", "From 1.32 eV to 3.26 eV, ε₁ is negative for one polarisation and positive for another, and that is the widest of several such stretches. But to count as hyperbolic it has to be larger in size than ε₂ in both, and no such range is 0.05 eV wide. Within that stretch it comes nearest at 2.12 eV, where ε is 6.5 + 18i along a, 0.05 + 20i along b and −5.5 + 18i along c.", "The remaining notes are on the crystal's structure and ground state.", "Learned potentials relaxed some other structures of this formula and put them higher, and DFT didn't calculate them, so one may still be lower."]}, "run_times": {"this_property": ["Our DFT code, r²SCAN single point with independent-particle optics (16 atoms, 225 k-points, 245 bands, k·p interpolation between the k-points): 64 s on 16 vCPUs (AMD EPYC)."]}}